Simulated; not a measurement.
{"formula": "Al2CS", "space_group": "P-4m2", "property": "Pockels effect", "method": {"name": "r²SCAN perturbation theory for χ⁽²⁾, the Raman tensors, the Born charges and the vibrations at Γ, in a clamped cell at 0 K and at low optical frequency", "program": "The DFT code for χ⁽²⁾, the Raman tensors and the refractive indices for the vibrations, the Born charges and the clamped permittivity for the crystal's structure, with our own scripts for combining those by Veithen, Gonze and Ghosez's formula", "known_error": "In our tests on three crystals whose gaps in r²SCAN are under 1.5 eV, CdSe's r was 0.9 times the measured one, GaAs's 1.4 times, and CuCl's had the wrong sign."}, "notes": ["r is in Voigt's notation, with x, y and z along a, b and c. Symmetry gives the entries that aren't listed, and all change sign in the inverted crystal.", "Each largest value is over all polarisations of the light and directions of the field. The field's sense, which isn't given, is the one that makes r positive, and its parts' signs follow that.", "A field E changes the refractive index n by −n³rE/2."], "caution": "The crystal's structure or ground state is in some doubt; see the notes after the results.", "structure": {"cell": {"a": 3.443, "c": 5.131}, "sites": [["Al", "2g", 0, 0.5, 0.1885], ["C", "1a", 0, 0, 0], ["S", "1c", 0.5, 0.5, 0.5]], "relaxed_in": "r²SCAN", "starting_structure": "a calculated one from the Open Quantum Materials Database"}, "values": {"largest_r_pm_per_V": 0.42, "largest_n3r_pm_per_V": 6.6, "largest_n3r_over_the_permittivity_along_the_field_pm_per_V": 0.68, "of_the_largest_r": {"light_polarised": "at θ = 55° from z and φ = 0° from x", "field": "at θ = 55° from z and φ = 0° from x", "electrons_part_pm_per_V": 0.93, "ions_part_pm_per_V": -0.52, "clamped_permittivity_along_the_field": 9.92, "vibrations_that_give_most": [{"frequency_cm-1": 715, "part_pm_per_V": -0.31, "kinetic_energy": "75% on C and 25% on Al"}, {"frequency_cm-1": 613, "part_pm_per_V": -0.13, "kinetic_energy": "86% on C and 13% on Al"}, {"frequency_cm-1": 356, "part_pm_per_V": -0.06, "kinetic_energy": "60% on Al and 40% on S"}]}, "of_the_largest_n3r_over_the_permittivity": {"light_polarised": "at θ = 50° from z and φ = 0° from x", "field": "at θ = 66° from z and φ = 0° from x", "refractive_index": 2.512, "r_pm_per_V": 0.41, "electrons_part_pm_per_V": 0.92, "ions_part_pm_per_V": -0.5, "clamped_permittivity_along_the_field": 9.66, "vibrations_that_give_most": [{"frequency_cm-1": 715, "part_pm_per_V": -0.36, "kinetic_energy": "75% on C and 25% on Al"}, {"frequency_cm-1": 613, "part_pm_per_V": -0.08, "kinetic_energy": "86% on C and 13% on Al"}]}, "r_pm_per_V": {"r51": -0.36, "r13": -0.36}, "electrons_parts_pm_per_V": {"r51": -0.8, "r13": -0.83}, "ions_parts_pm_per_V": {"r51": 0.44, "r13": 0.47}, "refractive_indices_for_light_polarised": {"across c": 2.492, "along c": 2.542}}, "ground_state": {"method": "r²SCAN", "program": "dft", "energy_above_hull_meV_per_atom": 48, "magnetic_order": "none"}, "notes_on_the_results": {"notes": ["The electrons' response keeps r²SCAN's own gap, which is about 1.2 eV on its k-mesh, though a mesh can miss the band edges. The cell is clamped, as above its acoustic resonances, so the part that a piezoelectric strain adds is left out.", "The product n³r is largest for about the same light and field as r.", "The structure was relaxed with older ones. The vibrations and the Born charges have the older ones too.", "The remaining notes are on the crystal's structure and ground state.", "The crystal lies 48 meV per atom above another structure of this formula, one from OQMD in space group I-42d.", "At its size, the gap in r²SCAN is typically 20 to 40% too narrow, by our tests, and can be under half the real one."]}, "run_times": {"this_property": ["r²SCAN DFPT Γ-point phonons, permittivity and Born charges with their ground state (4 atoms, 256 k-points, further k-points of its own for the field's response): 20 s on 4 vCPUs (AMD EPYC).", "r²SCAN DFPT Raman tensors and χ⁽²⁾ with their ground state (4 atoms, 245 k-points, further k-points of its own for the field's response): 18 s on 16 vCPUs (Intel Xeon).", "Together these used 6.2 vCPU-minutes."]}}